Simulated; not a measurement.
{"formula": "TlGaTe2", "space_group": "I4/mcm", "property": "relaxed structure and ground state", "method": {"name": "OFR2", "program": "VASP 6.6.1", "in_general": "The crystal is relaxed with density functional theory in VASP, a plane-wave PAW code, using OFR2, a meta-GGA functional that takes the density's Laplacian in place of the orbitals' kinetic energy, with spin. DFT starts from a learned potential's guess (PET-MAD or PET-OMat) where that lies near the starting structure, and from the starting structure too where the guess goes far. A few collinear magnetic orders are tried wherever a moment survives, and the relaxation keeps the starting symmetry unless such an order lowers it. All this is at 0 K, for perfectly ordered crystals, without zero-point energy, spin–orbit coupling, a Hubbard U or long-range dispersion forces. VASP gives the energies, forces and stresses, and our own optimiser moves the atoms and the cell, with the stress corrected for the finite cutoff. In our tests 14 of 17 magnets with up to four atoms gave a result, for 4 to 38 core-hours each, and most larger ones hadn't after three hours on 16 CPUs. Its stress missed its energy's slope by enough to move the volumes of elemental H, Mn and Fe by 4 to 5%, and its forces on Zr were noisy by up to 0.08 eV/Å. Two elements that it doesn't take here converged in it to energies that seem too low by over 0.1 eV per atom, and a compound could do the same.", "caveats": ["Spin–orbit coupling, which is left out, may narrow or close this gap. In our tests on 202 insulators with thallium, pooled over methods from PBE and r²SCAN to hybrids and G₀W₀, it took 0.15 eV off the gap in the median, and up to 1.0.", "In our tests this functional took one or more elements, which it isn't run on, to energies that seem too low by over 0.1 eV per atom. A compound could do the same."]}, "structure": {"cell": {"a": 8.42, "c": 6.813}, "sites": [["Tl", "4a", 0, 0, 0.25], ["Ga", "4b", 0, 0.5, 0.25], ["Te", "8h", 0.1701, 0.6701, 0]], "relaxed_in": "OFR2", "starting_structure": "a measured one from the Crystallography Open Database", "before_relaxation": {"space_group": "I4/mcm", "cell": {"a": 8.429, "c": 6.865}, "sites": [["Tl", "4a", 0, 0, 0.25], ["Ga", "4b", 0, 0.5, 0.25], ["Te", "8h", 0.17, 0.67, 0]]}}, "values": {"volume_Å3_per_atom": 30.19, "density_g_per_cm3": 7.28, "formation_energy_eV_per_atom": -0.4, "band_gap_eV": 0.5, "least_direct_gap_eV": 0.61, "magnetic_order": "none"}, "measured": ["Measured at an unlisted temperature: a = 8.429 Å and c = 6.865 Å (Müller et al., Zeitschrift für anorganische und allgemeine Chemie 398, 207, 1973; COD 1527851). The relaxed volume is 1.0% smaller. In the measured cell, the relaxed fractional coordinates put every atom within 0.01 Å of its measured place."], "notes_on_the_results": {"notes": ["Relaxed TlGaTe₂: space group I4/mcm, 8 atoms in the primitive cell, 30.19 Å³ per atom, 7.28 g/cm³", "Neighbours: Tl has 2 Tl at 3.41 Å and 8 Te at 3.56 Å. Ga has 4 Te at 2.65 Å [GaTe₄ tetrahedron, angles 100 to 114°]. Te has 2 Ga at 2.65 Å (80° apart) and 4 Tl at 3.56 Å. The shortest Ga–Ga distance is 3.41 Å.", "Formation energy: −0.400 eV per atom, from hcp Tl (space group P6_3/mmc), α-Ga (space group Cmce) and trigonal Te (space group P3_121).", "Magnetism: no moments survive from a start with parallel spins.", "Band gap (OFR2): 0.50 eV, indirect, from the zone-boundary point k = (1, 0, 0) to a point near k = (0.5, 0.5, 0.25). The least direct gap is 0.61 eV, at a point near k = (1, 0, 0.13). Spin–orbit coupling, which is left out, may narrow or close this gap. In our tests on 202 insulators with thallium, pooled over methods from PBE and r²SCAN to hybrids and G₀W₀, it took 0.15 eV off the gap in the median, and up to 1.0. Here k is in the reciprocal axes of the conventional cell."]}, "run_times": {"this_calculation": ["VASP, OFR2 single point (8 atoms, 3×3×3 k-mesh, spin-polarised, light settings): 79 s on 4 vCPUs (Intel Xeon).", "The learned potential PET-OMat, finite-difference Hessian to precondition DFT's relaxation, 2 runs (8 atoms): 10 to 11 s each on 4 vCPUs.", "VASP, OFR2 relaxation, 2 runs (8 atoms): 4.9 min (3×3×3 k-mesh, 4 steps) and 5.2 min (96 k-points, 3 steps) on 16 vCPUs (AMD EPYC).", "VASP, OFR2 single point with band energies (8 atoms, 96 k-points, bands at 100 k-points): 5.9 min on 16 vCPUs (AMD EPYC).", "Together these used 4.4 vCPU-hours."]}}